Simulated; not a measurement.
{"material": "amorphous Ag₆Te₈₇Se₇", "nominal_atomic_percent": {"Ag": 6.0, "Se": 7.0, "Te": 87.0}, "how_its_cells_were_made": "The learned potential PET-MAD-S 1.6 cooled 6 melts of about 100 atoms (starting temperature 800 K) at 6.1 to 6.6 K/ps, under 1 GPa and with its pressure corrected to DFT's, to 45% of their starting temperature, and then to 300 K in a few ps. VASP, in r²SCAN+rVV10 without spin, then relaxed each glass's atoms and volume at 0 K. The melts were cooled under a load, which was chosen to bring six trial glasses near their measured densities. So fast a quench leaves more disorder than a real glass has, and the composition may really crystallise or unmix.", "cell": "Number 4 of 6. One cell's values scatter about the glass's.", "atoms_in_the_cell": {"Ag": 6, "Se": 7, "Te": 87}, "structure": {"method": "A learned potential's quench, last relaxed in r²SCAN+rVV10 by our DFT code.", "cubic_cell_side_angstrom": 15.088, "positions_angstrom": {"Ag": [[8.0, 0.88, 14.37], [12.05, 6.5, 6.56], [14.46, 0.59, 6.68], [3.3, 6.97, 3.56], [7.3, 6.41, 13.67], [5.21, 12.24, 14.01]], "Se": [[7.79, 6.99, 11.16], [14.08, 8.36, 14.61], [9.27, 9.59, 7.94], [2.95, 1.27, 11.83], [5.37, 5.43, 2.93], [2.09, 0.26, 4.02], [9.67, 6.55, 14.94]], "Te": [[14.33, 9.18, 3.79], [11.03, 4.23, 13.34], [8.95, 12.28, 12.97], [0.43, 8.38, 10.82], [0.93, 13.67, 12.54], [5.56, 8.02, 5.88], [13.66, 0.93, 14.14], [7.7, 6.31, 5.45], [5.41, 14.94, 2.06], [2.09, 9.18, 4.74], [11.39, 1.42, 12.54], [8.69, 12.99, 6.17], [12.68, 2.76, 9.64], [0.95, 8.6, 7.21], [11.68, 12.41, 13.33], [6.26, 9.41, 13.9], [8.94, 0.65, 10.29], [0.61, 9.62, 1.12], [12.88, 12.51, 4.31], [10.0, 8.64, 4.13], [15.0, 12.99, 6.38], [1.5, 5.94, 1.35], [4.05, 11.94, 7.28], [11.61, 2.82, 4.45], [12.11, 14.42, 0.97], [14.15, 12.01, 0.99], [9.52, 3.78, 8.11], [6.16, 4.36, 0.11], [13.64, 11.55, 9.7], [12.06, 13.62, 10.67], [13.71, 5.01, 13.13], [6.37, 1.53, 7.44], [3.47, 0.04, 9.61], [8.21, 9.64, 11.72], [2.53, 11.62, 13.58], [6.73, 0.75, 11.9], [7.88, 3.39, 13.15], [5.49, 13.33, 5.33], [9.07, 14.93, 3.81], [4.42, 8.54, 1.44], [14.23, 3.08, 5.41], [4.14, 3.59, 11.5], [10.35, 8.64, 13.88], [11.27, 5.56, 4.01], [13.82, 4.65, 7.73], [6.29, 10.67, 8.34], [1.41, 13.71, 0.54], [6.69, 11.23, 3.95], [4.25, 7.28, 8.16], [11.34, 12.69, 6.88], [11.98, 0.28, 8.0], [1.48, 1.71, 8.31], [13.18, 0.12, 3.58], [11.79, 9.61, 2.29], [4.58, 8.31, 11.83], [9.44, 6.57, 7.7], [6.87, 3.9, 8.82], [9.61, 1.7, 1.39], [8.1, 3.95, 2.15], [3.79, 0.53, 15.01], [4.5, 3.19, 4.04], [7.19, 2.34, 4.91], [8.62, 10.3, 0.59], [2.91, 10.42, 10.85], [13.9, 9.91, 12.53], [4.5, 11.2, 2.15], [3.62, 1.0, 6.05], [7.56, 13.06, 9.14], [1.82, 12.86, 4.41], [13.71, 5.98, 2.34], [5.61, 13.22, 11.24], [0.05, 2.03, 10.79], [2.26, 4.82, 5.17], [3.13, 4.69, 7.78], [2.08, 5.41, 11.77], [13.49, 6.31, 10.53], [13.31, 8.99, 6.63], [13.36, 3.58, 0.87], [2.54, 3.23, 0.55], [2.9, 6.96, 14.0], [10.32, 12.58, 2.76], [7.15, 13.6, 0.34], [0.41, 2.2, 2.04], [10.78, 9.42, 9.9], [7.85, 8.27, 2.35], [1.07, 12.84, 9.8], [10.47, 6.68, 10.92]]}}, "density": {"method": "The volume that VASP's r²SCAN+rVV10 gave after the learned potential's quench.", "known_error": "It was about 4% under the measured density in 32 chalcogenide glasses and films.", "g_per_cm3": 5.95}, "thermal_conductivity": {"method": "Calculated by the harmonic theory of Allen and Feldman, in r²SCAN+rVV10 without spin, by our plane-wave PAW DFT code. That relaxed the cell's atoms again at its volume, to 0.003 eV/Å, and found its force constants by perturbation theory, at 420 eV and Γ. They were interpolated to 4×4×4 wavevectors. The long-ranged forces of the Born charges are left out in this cell, where the filled and empty levels at that k-point, which may be a defect's, lie within 0.5 eV, and the levels there are smeared by 0.05 eV. A mode's diffusivity sums its couplings to the others by the heat flux, and we gave that sum's delta function a Gaussian's standard deviation of 0.26 meV, which is four spacings of the lower half of the modes. The modes have Bose–Einstein statistics, and the structure is frozen at every temperature. Anharmonicity, the long free paths of sound waves, any electrons' heat and a film's interfaces are left out.", "known_error": "It usually reads low, and it failed its check on changes. For about 35 chalcogenide glasses and films at room temperature, it gave a median of about 0.75 of the measured value, and 0.6 to 1.15 for eight in ten. Most bulk selenides read about 0.7, as did Ge₂Sb₂Te₅, the best-measured film, while one laboratory's films and two Te-rich glasses mostly read high. It followed the changes among bulk Ge–Ga–Se glasses, but among like tellurides it did worse than assuming none. Other temperatures are unchecked, and many such glasses soften or crystallise below 600 K.", "at_300_k_w_per_m_k": 0.147, "along_x_y_and_z_at_300_k_w_per_m_k": [0.147, 0.15, 0.142], "by_temperature_w_per_m_k": {"100 K": 0.139, "150 K": 0.143, "200 K": 0.145, "250 K": 0.146, "300 K": 0.147, "400 K": 0.147, "500 K": 0.147, "600 K": 0.147}}, "run_times": ["r²SCAN+rVV10 relaxation, perturbation theory and Allen–Feldman sums in our DFT code (100 atoms): 5,029 s on 16 vCPUs (AMD EPYC)."]}